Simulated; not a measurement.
{"formula": "LaCe5N6", "space_group": "C2/m", "property": "magnetic ground state among collinear orders", "method": {"name": "r²SCAN", "program": "dft", "known_error": "On compounds of Ce, Yb and the actinides in our tests, it told rightly whether a magnet has a net moment or is an antiferromagnet in 29 of 41, and gave moments to 30 of 43 that have no magnetic order. Its competing phases and elements may have used any of our builds. Put on one zero, their energies agreed within 0.13 meV per atom in nine of ten, but about one magnetic run in fifty ended in another state."}, "notes": ["The moments are spins alone, and a site's is that within a sphere whose radius is about 0.4 of its atom's shortest bond.", "A label such as Ce1 counts that element's sites, in the structure's order.", "The polarisation is averaged over about 0.1 eV.", "r²SCAN leaves the 4f electron of trivalent Ce at the Fermi level, which can make an insulator a metal. A partly filled 4f shell has several states in r²SCAN, and a calculation can end in one that is up to 0.1 eV per atom above the lowest.", "r²SCAN can give a metal moments that are too large, or that the real one lacks, and can choose the wrong order.", "The moment on Ce is the spin alone, without the orbital moment, which opposes the spin and is usually larger."], "caution": "Some of these results are doubtful; see the notes after them.", "values": {"magnetic_order": "ferromagnetic", "kind_of_order_is_decided_in_this_method": false, "net_moment_μB_per_formula_unit": 3.35, "magnetisation_T": 0.19, "site_moments_μB": {"La": 0.03, "Ce1": 0.54, "Ce2": 0.61, "Ce3": 0.54, "N1": -0.05, "N2": -0.04}, "spin_polarisation_at_fermi_level_percent": 70, "list_of_orders": [{"order": "parallel spins", "energy_meV_per_magnetic_atom": 0}, {"order": "spins opposed in half of the Ce2–Ce3 pairs at 3.61 Å, none of the Ce1–Ce3 pairs at 3.62 Å, half of the Ce1–Ce2 pairs at 5.11 Å and half of the Ce2–Ce3 pairs at 5.11 Å", "energy_meV_per_magnetic_atom": 1.2}, {"order": "spins opposed in 1/4 of the Ce2–Ce3 pairs at 3.61 Å, 1/3 of the Ce1–Ce3 pairs at 3.62 Å, half of the Ce1–Ce2 pairs at 5.11 Å and half of the Ce2–Ce3 pairs at 5.11 Å", "energy_meV_per_magnetic_atom": 2.1}, {"order": "spins opposed in half of the Ce2–Ce3 pairs at 3.61 Å, 2/3 of the Ce1–Ce3 pairs at 3.62 Å, all of the Ce1–Ce2 pairs at 5.11 Å and all of the Ce2–Ce3 pairs at 5.11 Å", "energy_meV_per_magnetic_atom": 7.6}]}, "structure": {"cell": {"a": 6.264, "b": 10.841, "c": 6.262, "beta": 109.5}, "sites": [["La", "2a", 0, 0, 0], ["Ce", "2d", 0, 0.5, 0.5], ["Ce", "4g", 0, 0.3334, 0], ["Ce", "4h", 0, 0.1671, 0.5], ["N", "4i", 0.2601, 0, 0.7445], ["N", "8j", 0.2417, 0.3276, 0.7428]], "relaxed_in": "r²SCAN", "starting_structure": "a calculated one from the Alexandria database"}, "ground_state": {"method": "r²SCAN", "program": "dft", "energy_above_hull_meV_per_atom": 4}, "notes_on_the_results": {"notes": ["By their coarse meshes of k-points, the list's energies can be several meV off.", "The magnetic order is undecided, since the lowest states are too close to rank with confidence. One of them has opposed spins and no net moment, and the values are for another. The pairs that N bridges at over 140° are Ce–N–Ce at 5.11 Å (176°).", "No state is clearly lower than this one, of those found from 28 collinear starts. The list's distances and energies, per Ce, are from rougher runs with fewer k-points, on the structure relaxed from parallel spins. With the two compared states relaxed and with the full k-points, the best other state lies 0.1 meV per Ce lower. That is so slight that parallel spins are shown by convention. The list leaves out further states, from +5.5 up."]}}